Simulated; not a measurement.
{"formula": "Ba2ScAu3Sb4", "space_group": "P-4m2", "property": "magnetic moments under pressure", "method": {"name": "r²SCAN+rVV10, from cells of slightly less and more volume with the shape and atoms relaxed, at 0 K", "program": "dft", "known_error": "In our tests of r²SCAN on three strongly magnetic metals, the net moment's fall with pressure was within 12% of the measured one in two of them, but three times too small in YFe₂, and in 29 crystals whose d ln m/d ln V was 1 or more, another meta-GGA found no magnetic order in half, and typically differed by a factor of two in the rest."}, "notes": ["The values leave out spin–orbit coupling."], "caution": "The crystal's structure or ground state is in some doubt; see the notes after the results.", "structure": {"cell": {"a": 4.844, "c": 11.563}, "sites": [["Ba", "2g", 0, 0.5, 0.2653], ["Sc", "1a", 0, 0, 0], ["Au", "1b", 0.5, 0.5, 0], ["Au", "2g", 0, 0.5, 0.6264], ["Sb", "1c", 0.5, 0.5, 0.5], ["Sb", "1d", 0, 0, 0.5], ["Sb", "2g", 0, 0.5, 0.864]], "relaxed_in": "r²SCAN+rVV10", "starting_structure": "a calculated one from the Alexandria database"}, "values": {"log_moment_slope_with_log_volume": null, "hydrostatic_bulk_modulus_GPa": 64.7}, "ground_state": {"method": "r²SCAN+rVV10", "program": "dft", "energy_above_hull_meV_per_atom": 111, "magnetic_order": "antiferromagnetic", "kind_of_order_is_decided_in_this_method": false}, "notes_on_the_results": {"notes": ["With 2% less and more volume (steps of 0.02 in ln V), and the shape and atoms relaxed, in the same magnetic order, the pressure changes by +1.36 and −1.23 GPa, which is a bulk modulus of 64.7 GPa. Each 1% of volume changes a by 0.38% and c by 0.24%.", "The moments are too weak for a slope, at 0.036 μB per atom. From the squeezed cell to the stretched one, the integral of the spin density's size is 0.037, 0.036 and 0.035 μB per atom.", "The remaining notes are on the crystal's structure and ground state.", "The magnetic order is undecided, since the lowest states are too close to rank with confidence. DFT often gives a metal weak moments that the real one lacks, so this one's may not be real."]}, "run_times": {"this_property": ["r²SCAN+rVV10 relaxation in a fixed cell, 5 runs (20 atoms, 200 k-points, spin-polarised): from 75 s (4 steps) to 2.7 min (3 steps) on 16 vCPUs, summing to 9.8 min."]}}